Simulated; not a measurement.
{"formula": "AlN", "space_group": "F-43m", "property": "the optical frequencies, with the atoms that move in each", "method": {"name": "lattice dynamics at Γ, starting from the crystal as relaxed in AM05", "program": "VASP 6.6.1", "run_in": "AM05", "as_run": ["VASP calculated the vibrations at Γ from displacements in AM05, for the relaxed crystal."], "in_general": "The harmonic frequencies at the zone centre of the primitive cell are calculated in the ground state's own method and magnetic order, for a metal or an insulator. They leave out the longitudinal shift, anharmonicity and the rest of the zone, so they can't show that a crystal is stable. Against 15 or more crystals' measurements, r²SCAN's and HSE06's highest frequency was typically 2 or 3% off, more if soft. Our DFT code gives the force constants, or VASP the forces on displaced atoms, from which our own scripts take them. The scripts impose the crystal's symmetry and the acoustic sum rule, and find the modes."}, "notes": ["VASP calculated the vibrations at Γ from displacements in AM05, for the relaxed crystal."], "structure": {"cell": {"a": 4.379}, "sites": [["Al", "4a", 0, 0, 0], ["N", "4c", 0.25, 0.25, 0.25]], "relaxed_in": "AM05", "starting_structure": "a calculated one from the Materials Cloud three-dimensional crystals database, as copied in the data set Massive Atomic Diversity"}, "values": {"lowest_optical_vibration_at_Γ_in_cm⁻¹": 650, "highest_vibration_at_Γ_without_the_longitudinal_shift_in_cm⁻¹": 650}, "notes_on_the_results": {"notes": ["Optical vibrations at Γ in cm⁻¹: 650 (×3). Its kinetic energy is 66% N and 34% Al. In a polar crystal these are the transverse frequencies.", "Each element's frequency in cm⁻¹, if one of its atoms moved in every primitive cell, all in step, with the other atoms held, as a root mean square over sites and directions: Al 380 and N 527. That leaves out the forces between an atom and its own copies, the nearest 3.1 Å away, so an atom that moved alone could be far faster. The root mean square of all the frequencies at Γ, with the three acoustic ones as zero, is 460 cm⁻¹."]}, "run_times": {"this_calculation": ["VASP, AM05 forces in one displaced cell for Γ phonons, 2 runs (2 atoms, 432 k-points): 10 to 15 s each on 16 vCPUs (AMD EPYC)."]}}